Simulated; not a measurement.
{"formula": "Mg14NbZn", "space_group": "Amm2", "property": "orbital make-up of the electronic states", "method": {"name": "r²SCAN, with Löwdin's projections of the states", "program": "our DFT code", "known_error": "In our tests on 61 crystals, our DFT code and VASP agreed within 0.05 eV on a centre and 1 point on a share nine times in ten, but another choice of orbitals often changes a share by 10 to 60% of itself, and typically moves a centre by 0.1 eV, or by 0.3 for an early metal's d and 0.7 for a metal's p."}, "notes": ["Our DFT code projects the states on free atoms' orbitals, made orthogonal by Löwdin's method, and our own script averages over energy, so counts and shares are approximate.", "A shell's centre is the mean energy of the middle 80% of its filled states, over all its element's atoms, and its marks are the means around their 10% and 90% points. Its count includes its share of the bonds, so a formally empty shell has one too.", "In our tests against measurement (in arXiv:1505.05245 and arXiv:2007.11150), r²SCAN put the d states of Zn and Cd 1.6 to 3.2 eV too high.", "Energies are from the Fermi level, and states are counted down to −17 eV. A shell may have gaps between its marks, so its centre is a mean and needn't be a level. Weight in a distant band can pull a mark far out, and the centre too.", "Densities of states are of both spins, and are converged to about 5%, except beside narrow peaks and in dips. Those at the Fermi level are averaged over about 0.1 eV, so beside a steep edge they take in its tail.", "The remaining notes are on the crystal's structure and ground state.", "r²SCAN can give a metal moments that are too large, or that the real one lacks, and can choose the wrong order."], "caution": "Some of these results are doubtful; see the notes after them.", "structure": {"cell": {"a": 10.045, "b": 6.216, "c": 10.924}, "sites": [["Mg", "2a", 0, 0, 0], ["Mg", "2a", 0, 0, 0.5006], ["Mg", "4c", 0.2525, 0, 0.163], ["Mg", "4c", 0.2577, 0, 0.6627], ["Mg", "4d", 0, 0.2488, 0.7516], ["Mg", "4e", 0.5, 0.2463, 0.2528], ["Mg", "8f", 0.26, 0.2472, 0.919], ["Nb", "2b", 0.5, 0, 0.0045], ["Zn", "2b", 0.5, 0, 0.4979]], "relaxed_in": "r²SCAN", "starting_structure": "a calculated one from the Alexandria database"}, "values": {"filled_shells": {"Nb 4d": {"electrons_per_atom": 5.2, "centre_eV": -1.33, "lower_mark_eV": -3.1, "upper_mark_eV": -0.4}, "Zn 3d": {"electrons_per_atom": 10.0, "centre_eV": -7.26, "lower_mark_eV": -7.3, "upper_mark_eV": -7.2}}, "states_at_the_fermi_level_per_eV_per_atom": 0.39, "mean_states_per_eV_per_atom_in_ranges_from_the_fermi_level": {"−1.5 to 0 eV": 0.48, "−0.3 to 0 eV": 0.41, "0 to 0.3 eV": 0.39, "0 to 1.5 eV": 0.43}, "shares_at_the_fermi_level_percent": {"Nb 4d": 19, "the rest": 81}, "states_at_the_fermi_level_per_eV_per_atom_of_its_element": {"Nb 4d": 1.16, "Zn 3d": 0.006}}, "ground_state": {"method": "r²SCAN", "program": "our DFT code", "energy_above_hull_meV_per_atom": 88, "magnetic_order": "antiferromagnetic"}, "notes_on_the_results": {"notes": ["Within 1.5 eV of the Fermi level the density of states, per eV and atom and averaged over about 0.1 eV, is highest (0.64) at −1.05 eV. Within 1.5 eV of the Fermi level it is lowest (0.35) at +1.15 eV.", "The rest of the states lies in shells that aren't named, such as most elements' outer s, or in no orbital, as between the atoms. At the Fermi level it is so large that the named shells are a poor description. Most metals' empty p shells aren't projected on, so their neighbours' counts and shares take in part of that weight."]}, "run_times": {"this_property": ["Our DFT code, r²SCAN single point with density of states (32 atoms, 6×6×6 k-mesh, 11×11×11 k-mesh for the density of states, spin-polarised): 12 min on 16 vCPUs (Intel Xeon)."]}}